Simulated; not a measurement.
{"formula": "Mo0.5W1.5B", "space_group": "I4/mcm", "property": "random alloy", "of": {"alloy": "(Mo1-xWx)2B", "x": 0.75}, "method": {"name": "r²SCAN on a special quasirandom cell of 48 atoms, at 0 K and without the entropy of mixing", "program": "The DFT code, and icet 4.0 for the arrangement", "known_error": "We have no test on such alloys, and in our tests on eight alloys of two metals, the mixing energy missed the measured or fitted one by 17 meV per atom on average, and by 48 in Cu–Au."}, "notes": ["Neither end member was found to have moments, and the cell was calculated without spin.", "The formation energy is relative to bcc Mo, bcc W and α-rhombohedral B."], "caution": "Some of these results are doubtful; see the notes after them.", "structure": {"cell": {"a": 5.569, "c": 4.737}, "sites": [[{"Mo": 0.25, "W": 0.75}, "8h", 0.1705, 0.6705, 0], ["B", "4a", 0, 0, 0.25]], "relaxed_in": "r²SCAN", "starting_structure": "one between the relaxed Mo2B and W2B, both begun in the structure of Mo2B, which is a measured one from the Crystallography Open Database"}, "values": {"mixing_energy_meV_per_atom": -6.4, "interaction_parameter_eV_per_shared_site": -0.051, "formation_energy_eV_per_atom": -0.287, "density_g_per_cm3": 15.13, "volume_Å3_per_atom": 12.24, "volume_above_vegards_law_percent": 0.1}, "ground_state": {"method": "r²SCAN", "program": "dft", "energy_above_hull_meV_per_atom": 21}, "notes_on_the_results": {"notes": ["The cell didn't keep the structure that is given, since the atoms of one kind of site moved 0.16 Å together, so its values are those of a distorted form.", "By a learned potential, Mo2B would distort in this structure and gain 10 meV per atom. Its energy and volume leave that out, while the alloy's cell was free to distort, so the mixing energy may be too low, and the departure from Vegard's law may be the distortion's.", "Among measured and predicted phases the hull is of W2B (I4/mcm), MoB (I4_1/amd) and W, and lies 27 meV per atom below the end members in this structure, from which the mixing energy is taken.", "The mixing energy takes the end members on the cell's own k-points, and would be −6.2 meV per atom with them on their usual meshes. In our tests on small cells of metals, the k-points left errors of up to 4 meV per atom in the mixing energy.", "The structure is the supercell's average, in Mo2B's symmetry, and the atoms lie up to 0.17 Å from its sites. A learned potential took the relaxation's first steps, and DFT finished it."]}, "run_times": {"this_property": ["r²SCAN single point, 11 runs: from 4 s (6 atoms, 8×8×8 k-mesh, light settings) to 12 s (12 atoms, 256 k-points, spin-polarised, light settings) on 4 vCPUs (AMD EPYC), summing to 82 s.", "r²SCAN relaxation (6 atoms, 8×8×8 k-mesh, 5 steps): 7 s on 4 vCPUs (AMD EPYC).", "r²SCAN relaxation (6 atoms, 11×11×11 k-mesh, 4 steps): 6 s on 16 vCPUs (AMD EPYC).", "r²SCAN single point with band energies (6 atoms, 9×9×9 k-mesh, bands at 248 k-points): 8 s on 4 vCPUs (AMD EPYC).", "The learned potential PET-MAD, first guess at the structure, which DFT may not use (6 atoms): 11 s on 4 vCPUs (AMD EPYC).", "r²SCAN single point, 7 runs (6 atoms): from 6 s (5×5×5 k-mesh, spin-polarised) to 14 s (12×12×12 k-mesh) on 4 vCPUs, summing to 67 s.", "r²SCAN single point (48 atoms, 6×6×6 k-mesh): 5.0 min on 16 vCPUs (Intel Xeon).", "r²SCAN relaxation (6 atoms, 8×8×8 k-mesh, 7 steps): 14 s on 4 vCPUs (Intel Xeon).", "r²SCAN relaxation, 2 runs (5 steps): 8 s (6 atoms, 11×11×11 k-mesh) and 2.6 min (48 atoms, 4×4×4 k-mesh) on 16 vCPUs (Intel Xeon).", "r²SCAN single point with band energies (6 atoms, 576 k-points, bands at 248 k-points): 17 s on 4 vCPUs (Intel Xeon).", "The learned potential PET-MAD, relaxations of the shaken end members, with the choice of their supercell (48 atoms): 2.2 min on 4 vCPUs (AMD EPYC).", "icet and the learned potential PET-MAD, search for a special quasirandom structure, and its relaxation to start DFT from (48 atoms): 33 s on 4 vCPUs (AMD EPYC).", "Together these used 2.5 vCPU-hours.", "Its runs, timed or not, include those on its pure end members."]}}